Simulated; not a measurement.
{"formula": "Y2O3", "space_group": "C2/m", "property": "point defect", "of": {"defect": "Mg on Y's site", "site": ["Y", "4i", 0.4671, 0, 0.1866]}, "method": {"name": "DD-RSH-CAM supercell at one k-point, with the atoms held where r²SCAN left them after a search in PBEsol, and corrected for its size", "program": "VASP 6.6.1, with our DFT code for the band gap and the permittivities, and pydefect 0.10.1 for the correction", "known_error": "Four deep acceptors' levels were 0.4 to 1.2 eV deeper than measured."}, "notes": ["This Mg has no valence electron left to give once the defect's charge is −1, so at +1 the further holes are on the host's atoms, some of which may have formed a new bond. Only the nearest neighbours are listed, so longer bonds may be left out.", "In our tests on nine oxides of Zn, Cd or main-group metals, DD-RSH-CAM's gap was always wider than the measured one, by 0.7 eV on average. So this gap may be too wide, and levels may lie nearer one edge or both than is given.", "The remaining notes are on the crystal's structure and ground state.", "A real form can lie above another if it is made at high pressure or temperature. DFT can also misrank two forms, as r²SCAN puts rutile above anatase, and hcp Co above bcc.", "The gap in r²SCAN is typically 20 to 30% too narrow, by our tests."], "caution": "Some of these results are doubtful; see the notes after them.", "values": {"host_band_gap_eV": 6.93, "stable_charges": [1, -1], "further_charges_may_be_stable": true, "transition_levels": [{"charges": "+1/-1", "above_valence_band_eV": 1.64, "below_conduction_band_eV": 5.28}]}, "structure": {"cell": {"a": 13.947, "b": 3.489, "c": 8.613, "beta": 100.2}, "sites": [["Y", "4i", 0.1353, 0, 0.4875], ["Y", "4i", 0.1906, 0, 0.137], ["Y", "4i", 0.4671, 0, 0.1866], ["O", "2a", 0, 0, 0], ["O", "4i", 0.0291, 0, 0.6569], ["O", "4i", 0.2934, 0, 0.3767], ["O", "4i", 0.3254, 0, 0.0302], ["O", "4i", 0.3724, 0, 0.7177]], "relaxed_in": "r²SCAN", "starting_structure": "a calculated one from the Materials Project"}, "ground_state": {"method": "r²SCAN", "program": "our DFT code", "energy_above_hull_meV_per_atom": 34, "magnetic_order": "none"}, "notes_on_the_results": {"notes": ["Charges from +3 to −1 were calculated, in a supercell of 75 atoms whose images lie 10.2 Å apart. There, at one mean-value k-point, away from Γ, VASP relaxed 15 defect structures with PBEsol, and then, with r²SCAN, the best at each charge that the defect held. A relaxation stops, often at its first step in the second functional, once it is predicted to gain under 4 meV more in the first or 8 meV in the second, and that gain is counted. One that runs out of steps may have up to 50 meV left. The size correction (after Kumagai and Oba) uses a static permittivity of 17 to 26 by axis. Of three sites it is on the one that is lowest at a charge of −1, by 0.37 and 0.45 eV in PBEsol. Its other charges were started only there, and on another site its levels may differ.", "VASP then ran DD-RSH-CAM on three of the defect's structures and on the perfect cell, with the atoms held. Those are the states that were stable in r²SCAN or might become so, and the hybrid hasn't tested any other charge. The valence-band top is the perfect cell's highest level, moved by r²SCAN's step from its k-point to the true top, and the gap of 6.9 eV is DD-RSH-CAM's by our DFT code. DD-RSH-CAM's share of exact exchange falls from 100% at short range to 25% at long range, which is the inverse of the crystal's electronic permittivity, and is half way between at 0.3 Å.", "As the Fermi level rises through the gap, the defect's charge goes from +1 to −1. (+1/−1) lies 1.64 eV above the valence-band top and 5.28 eV below the conduction-band bottom. It takes more than one electron at once, but there the charge 0 lies 0.02 eV higher, so near that a negative U isn't shown.", "Counting from the valence-band top, the study from r²SCAN's energies, in HSE06's gap of 5.6 eV, has (+1/0) unsettled at 0.05 eV; (0/−1) at 1.02 eV. That puts (0/−1) 4.59 eV below HSE06's conduction-band bottom. That study's energy at a charge of 0 isn't plain r²SCAN's, whose self-interaction tends to spread a carrier. The trapped hole's energy is taken from its orbital, as calculated in the same structure without that carrier.", "At a charge of −1, it has 4 O at 2.05 to 2.10 Å, where Y had 6 O at 2.19 to 2.47 Å (of which 2 O are now 2.71 Å away). At a charge of +1, it has 6 O at 2.04 to 2.62 Å, where Y had 6 O at 2.19 to 2.47 Å, and lies 0.3 Å off the site, and one O atom has moved 1.0 Å towards the defect's site.", "At a charge of +1, DD-RSH-CAM leaves a force of 1.3 eV/Å, net of any in the perfect cell, on an atom, so that state might gain up to some tenths of an eV by relaxing. With self-interaction taken out, the study in r²SCAN traps a hole 1.02 eV from the valence-band top, at a charge of 0. Methods can differ by half an eV or more on such a carrier, even on one structure.", "The remaining notes are on the crystal's structure and ground state.", "The crystal lies 34 meV per atom above another structure of this formula, a measured one (COD 1513300) in space group Ia-3."]}, "run_times": {"this_property": ["Our DFT code, r²SCAN DFPT permittivity and Born charges with their ground state (15 atoms, 60 k-points, further k-points of its own for the field's response): 17 s on 4 vCPUs (AMD EPYC).", "Our DFT code, RPA@r²SCAN dielectric matrix at one q-point with its ground state (15 atoms, 3 k-points, 860 empty bands, 150 eV screening cutoff): 9 s on 16 vCPUs (AMD EPYC).", "Our DFT code, DD-RSH-CAM single point (15 atoms, 36 k-points): 32 s on 16 vCPUs (AMD EPYC).", "Our DFT code, DD-RSH-CAM's screened stand-in single point with band energies (15 atoms, 36 k-points, bands at 3 k-points): 73 s on 16 vCPUs (AMD EPYC).", "Our DFT code, r²SCAN single point (15 atoms, 60 k-points): 8 s on 4 vCPUs (AMD EPYC).", "Our DFT code, HSE06 single point with band energies (15 atoms, 36 k-points, bands at 3 k-points): 51 s on 16 vCPUs (AMD EPYC).", "Our DFT code, r²SCAN single point with band energies (15 atoms, 108 k-points, bands at 4 k-points): 9 s on 4 vCPUs (AMD EPYC).", "Our DFT code, r²SCAN DFPT Γ-point phonons, permittivity and Born charges with their ground state (15 atoms, 60 k-points, further k-points of its own for the field's response): 31 s on 16 vCPUs (Intel Xeon).", "pydefect, finite-size charge corrections, 26 runs: 2 to 3 s each on 4 vCPUs, summing to 60 s.", "Its runs, timed or not, include those on the perfect crystal, and the semilocal search for the defect's structures."]}}